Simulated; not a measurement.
{"material": "amorphous SiO₂/largely crystalline HfO₂ with an oxide layer of 50% La and 50% Th", "family": "dipole layers between amorphous silica and largely crystalline hafnia", "design": {"dopant": "Th", "codopant": "La", "share": 50}, "added_cations_1e14_per_cm2": {"La": 3.63, "Th": 3.63}, "method": "Learned potentials made this structure. NEP89 quenched the two films, and PET-MAD relaxed them, and then, with every mass set to 25 u, melted the middle of the stack at 5000 K, held it at 3200 K for 4.5 ps, cooled it to 1400 K in 9 ps and then to 100 K, and relaxed it. r²SCAN at 500 eV (PAW, Γ point, dipole correction) then relaxed it for up to 12 steps, towards 0.12 eV/Å. Atoms tagged 0 stayed where the potentials put them, and those tagged 2 moved as one body. The undoped stacks' and crystalline oxides' values were calculated beforehand in the DFT code, with the same PAW files. A threshold shift is the vacuum step of a blank, which is the same stack with a layer of HfO₂, less this stack's.", "check_against_measurements": "This method missed its check: for six elements, differences between mean shifts were 0.32 V off, where 0.25 was allowed and predicting no change gives 0.44. That supports a large change's direction, and not its size. The other quantities are unchecked. No measured shift was compared for Th.", "limits": "There is no silicon channel, gate metal or fixed charge, and the layer was put at the interface by hand. The potentials have no explicit long-range electrostatics. PET-MAD's energies favour large dipoles more than r²SCAN's do, so it probably exaggerates differences between layers. The slab's free faces can set its gap. The melt's height is fixed by an assumed volume for each oxide, which the added thickness mostly repeats.", "note": "This is one small glass. Its step scatters from glass to glass by 0.6 to 1.2 V, depending on the layer, so only the mean of many is a prediction. A state's shares are as the DFT code divides it among the atoms, and another division would give other shares.", "zero_of_the_shifts": "The blank only adds HfO₂ to HfO₂, which should shift nothing, yet its vacuum step lies 0.26 ± 0.05 V from that of the stack with no layer, for an unknown cause. So the zero of these shifts is unsure by about that much, and those from the blank were mostly more negative than the measured ones.", "threshold_shift_of_all_cells_V": {"mean": -0.472, "standard_error": 0.069, "cells": 128, "mean_from_the_stack_with_no_layer": -0.207}, "r2SCAN": {"vacuum_step_hafnia_less_silica_eV": -1.402, "slab_gap_eV": 4.12, "highest_filled_state_shares": {"Si": 0.0, "O": 0.93, "Hf": 0.03, "Th": 0.01, "La": 0.04}, "lowest_empty_state_shares": {"Si": 0.0, "O": 0.4, "Hf": 0.6, "Th": 0.0, "La": 0.0}, "threshold_shift_V": 0.029, "largest_force_left_eV_per_angstrom": 0.093, "dopants": {"La": {"effective_coordination_number": 4.96, "oxygen_bond_angstrom": 2.4, "share_of_its_oxygens_on_Si": 0.58, "share_of_its_oxygens_on_Hf": 0.47}, "Th": {"effective_coordination_number": 5.4, "oxygen_bond_angstrom": 2.324, "share_of_its_oxygens_on_Si": 0.67, "share_of_its_oxygens_on_Hf": 0.38}}, "Si_O_Si_bridges": 38, "oxygens_on_one_Si": 20, "O_O_bonds": 0}, "structure_from_the_learned_potentials": {"cell_angstrom": [10.5, 10.5, 30.0], "elements": "Si Si Si O Si O Si O O O O Si Si Si Si O O Si O Si Si O O Si O Si O O Si O O Si O Si O Si Si O Si Si Si O O O O O O O O Si O O O O Si O O O O O O O O O O O O O O O O O O Hf Hf O O O O O O O O O Hf O O O O O O O O Hf O O O Hf O Hf O O Hf O Hf Hf Hf O O O Hf O O Hf Hf O O Hf O O Hf Hf O O O Hf Hf O O Hf Hf O Hf O O O O Hf Hf O O Hf O O Th O O La O Th O O O O O Th O O La La Th O O O O La", "tags": "1011110001110111010111011010011010000100011100000101010010010000010101112111121121112221222121112212112211222222221122221121211112112121121212211111111111111111111111", "positions_angstrom": [[3.266, 6.379, 11.536], [4.583, 10.281, 6.405], [5.925, 6.117, 12.997], [8.789, 0.87, 10.079], [0.446, 9.831, 11.431], [7.328, 5.558, 12.394], [7.96, 3.932, 8.791], [3.571, 0.845, 5.647], [2.392, 4.998, 7.909], [2.028, 9.972, 15.078], [5.833, 7.181, 9.865], [6.227, 4.923, 15.882], [2.43, 1.911, 6.164], [4.203, 2.428, 10.782], [8.189, 1.189, 14.259], [3.54, 0.837, 10.377], [4.439, 0.126, 8.008], [1.531, 5.738, 13.862], [9.932, 1.533, 7.663], [8.628, 5.232, 11.472], [8.364, 0.327, 11.55], [4.628, 5.674, 12.094], [4.771, 2.489, 9.186], [2.556, 10.378, 13.578], [5.257, 5.636, 16.993], [3.667, 1.329, 8.81], [3.165, 6.205, 9.945], [2.744, 3.464, 5.736], [8.448, 7.494, 6.962], [9.418, 9.658, 12.007], [2.346, 1.49, 13.398], [3.612, 7.319, 6.692], [4.153, 10.087, 13.346], [7.721, 10.218, 6.224], [0.664, 5.128, 6.043], [2.115, 6.365, 8.741], [6.062, 6.389, 8.431], [8.236, 4.092, 10.364], [2.249, 4.91, 6.284], [8.604, 1.15, 8.517], [9.87, 1.815, 6.06], [1.927, 5.817, 12.266], [0.412, 8.683, 10.263], [9.044, 6.661, 10.731], [9.361, 3.34, 5.722], [0.924, 1.578, 5.595], [7.606, 2.42, 8.332], [9.434, 7.773, 8.24], [8.337, 8.736, 5.921], [10.062, 7.394, 9.69], [4.711, 6.505, 7.57], [6.556, 1.247, 14.362], [7.852, 10.403, 7.836], [0.712, 0.882, 11.104], [9.651, 4.77, 6.466], [9.295, 4.494, 8.038], [0.663, 6.268, 9.381], [6.132, 10.405, 5.878], [3.072, 6.178, 5.636], [8.606, 1.49, 12.669], [4.128, 8.732, 6.106], [7.008, 7.414, 7.656], [8.808, 6.131, 6.131], [6.715, 4.896, 8.42], [2.352, 7.602, 7.702], [1.437, 9.499, 12.702], [8.712, 0.802, 5.48], [3.396, 7.965, 11.743], [2.51, 1.845, 7.791], [6.88, 10.238, 11.528], [5.975, 7.749, 13.147], [9.796, 4.493, 12.305], [8.644, 1.736, 24.446], [3.176, 7.252, 20.448], [8.624, 0.034, 20.416], [4.474, 3.57, 18.762], [1.993, 8.515, 17.494], [8.614, 3.487, 22.492], [1.661, 3.743, 19.471], [4.472, 0.797, 15.959], [0.959, 8.722, 24.52], [4.268, 5.254, 20.767], [9.656, 6.885, 18.831], [1.778, 6.521, 19.257], [4.768, 5.225, 22.976], [8.648, 8.729, 24.456], [8.611, 10.476, 22.5], [10.104, 0.036, 19.043], [5.888, 3.478, 22.68], [3.398, 1.729, 24.458], [8.617, 6.987, 22.491], [4.589, 1.687, 20.852], [0.644, 6.981, 22.691], [3.379, 3.297, 20.383], [7.15, 5.225, 20.673], [9.731, 3.361, 18.668], [3.4, 8.72, 24.446], [7.358, 6.978, 24.073], [2.069, 1.536, 20.522], [10.024, 5.233, 22.978], [2.736, 6.356, 14.743], [4.361, 8.521, 16.339], [7.352, 3.482, 24.072], [3.365, 6.958, 22.498], [8.327, 6.98, 20.338], [3.366, 10.498, 20.419], [10.024, 8.728, 22.989], [3.358, 10.482, 22.502], [3.359, 3.469, 22.493], [3.398, 5.216, 24.452], [10.025, 1.73, 22.985], [0.957, 1.731, 24.515], [0.955, 5.231, 24.51], [7.356, 10.48, 24.08], [5.842, 8.713, 18.728], [6.621, 9.786, 17.25], [0.636, 3.48, 22.694], [2.109, 10.476, 24.09], [6.209, 8.726, 24.504], [0.637, 10.478, 22.706], [8.309, 3.468, 20.233], [5.75, 5.262, 19.112], [6.203, 5.229, 24.502], [9.791, 1.839, 20.876], [8.645, 5.237, 24.443], [0.326, 5.16, 18.886], [3.015, 10.209, 16.881], [7.264, 9.059, 20.109], [4.328, 10.289, 18.637], [2.108, 6.972, 24.083], [0.33, 8.582, 18.749], [2.031, 8.969, 20.192], [4.767, 1.73, 22.982], [9.728, 8.63, 20.8], [6.205, 1.735, 24.505], [7.442, 1.564, 19.855], [6.909, 6.957, 18.816], [4.776, 8.724, 22.98], [0.626, 1.858, 19.162], [5.883, 10.479, 22.696], [8.338, 10.089, 14.632], [2.108, 3.476, 24.081], [5.89, 6.975, 22.682], [9.717, 5.177, 20.758], [3.055, 6.593, 16.893], [5.894, 3.336, 15.991], [5.62, 5.302, 14.382], [10.31, 8.78, 14.944], [7.757, 5.364, 15.923], [0.958, 2.883, 12.125], [2.852, 3.288, 11.074], [0.15, 6.474, 14.299], [9.943, 8.79, 17.01], [4.374, 7.125, 18.852], [1.371, 4.109, 14.092], [5.198, 8.926, 11.155], [9.06, 2.22, 15.111], [4.587, 8.77, 20.85], [4.616, 2.526, 14.152], [9.714, 4.426, 15.46], [5.921, 9.587, 15.077], [7.088, 3.839, 18.602], [5.228, 2.439, 11.972], [1.853, 1.043, 17.798], [0.901, 5.28, 16.981], [5.949, 1.879, 17.895]]}, "structure_after_r2SCAN": {"cell_angstrom": [10.5, 10.5, 30.0], "elements": "Si Si Si O Si O Si O O O O Si Si Si Si O O Si O Si Si O O Si O Si O O Si O O Si O Si O Si Si O Si Si Si O O O O O O O O Si O O O O Si O O O O O O O O O O O O O O O O O O Hf Hf O O O O O O O O O Hf O O O O O O O O Hf O O O Hf O Hf O O Hf O Hf Hf Hf O O O Hf O O Hf Hf O O Hf O O Hf Hf O O O Hf Hf O O Hf Hf O Hf O O O O Hf Hf O O Hf O O Th O O La O Th O O O O O Th O O La La Th O O O O La", "tags": "1011110001110111010111011010011010000100011100000101010010010000010101112111121121112221222121112212112211222222221122221121211112112121121212211111111111111111111111", "positions_angstrom": [[3.32, 6.371, 11.488], [4.583, 10.281, 6.405], [5.937, 6.129, 12.942], [8.772, 0.822, 10.07], [0.524, 9.903, 11.344], [7.344, 5.572, 12.365], [7.96, 3.932, 8.791], [3.571, 0.845, 5.647], [2.392, 4.998, 7.909], [2.107, 10.003, 14.962], [5.843, 7.177, 9.862], [6.268, 4.996, 15.814], [2.43, 1.911, 6.164], [4.238, 2.43, 10.778], [8.248, 1.29, 14.218], [3.54, 0.845, 10.376], [4.439, 0.126, 8.008], [1.616, 5.789, 13.798], [9.932, 1.533, 7.663], [8.654, 5.25, 11.465], [8.425, 0.33, 11.577], [4.662, 5.635, 12.042], [4.771, 2.489, 9.186], [2.65, 10.438, 13.479], [5.298, 5.732, 16.901], [3.667, 1.329, 8.81], [3.194, 6.205, 9.907], [2.744, 3.464, 5.736], [8.448, 7.494, 6.962], [9.544, 9.718, 12.04], [2.416, 1.543, 13.325], [3.612, 7.319, 6.692], [4.234, 10.122, 13.245], [7.721, 10.218, 6.224], [0.664, 5.128, 6.043], [2.115, 6.365, 8.741], [6.062, 6.389, 8.431], [8.272, 4.106, 10.357], [2.249, 4.91, 6.284], [8.604, 1.15, 8.517], [9.87, 1.815, 6.06], [1.963, 5.814, 12.193], [0.425, 8.73, 10.205], [9.069, 6.69, 10.742], [9.361, 3.34, 5.722], [0.924, 1.578, 5.595], [7.606, 2.42, 8.332], [9.434, 7.773, 8.24], [8.337, 8.736, 5.921], [10.074, 7.418, 9.685], [4.711, 6.505, 7.57], [6.623, 1.358, 14.336], [7.852, 10.403, 7.836], [0.746, 0.952, 10.993], [9.651, 4.77, 6.466], [9.295, 4.494, 8.038], [0.668, 6.283, 9.385], [6.132, 10.405, 5.878], [3.072, 6.178, 5.636], [8.676, 1.555, 12.624], [4.128, 8.732, 6.106], [7.008, 7.414, 7.656], [8.808, 6.131, 6.131], [6.715, 4.896, 8.42], [2.352, 7.602, 7.702], [1.569, 9.572, 12.563], [8.712, 0.802, 5.48], [3.464, 7.95, 11.715], [2.51, 1.845, 7.791], [6.973, 10.179, 11.66], [5.986, 7.75, 13.105], [9.801, 4.531, 12.34], [8.652, 1.882, 24.327], [3.194, 7.396, 20.334], [8.648, 0.174, 20.297], [4.477, 3.718, 18.654], [2.027, 8.632, 17.382], [8.622, 3.633, 22.373], [1.672, 3.866, 19.35], [4.488, 0.887, 15.831], [0.967, 8.868, 24.401], [4.293, 5.389, 20.67], [9.68, 7.032, 18.728], [1.813, 6.624, 19.171], [4.776, 5.371, 22.857], [8.655, 8.875, 24.337], [8.619, 10.622, 22.381], [10.106, 0.175, 18.907], [5.896, 3.624, 22.561], [3.406, 1.875, 24.339], [8.624, 7.133, 22.372], [4.6, 1.83, 20.731], [0.652, 7.127, 22.572], [3.387, 3.438, 20.264], [7.177, 5.38, 20.571], [9.75, 3.506, 18.534], [3.407, 8.866, 24.327], [7.366, 7.124, 23.953], [2.082, 1.66, 20.375], [10.032, 5.379, 22.858], [2.842, 6.418, 14.636], [4.454, 8.63, 16.324], [7.36, 3.628, 23.953], [3.372, 7.104, 22.379], [8.342, 7.14, 20.214], [3.378, 10.636, 20.305], [10.032, 8.874, 22.87], [3.366, 10.628, 22.382], [3.367, 3.615, 22.373], [3.405, 5.362, 24.333], [10.032, 1.876, 22.865], [0.965, 1.877, 24.396], [0.962, 5.377, 24.391], [7.363, 10.626, 23.961], [5.852, 8.844, 18.596], [6.666, 9.97, 17.179], [0.644, 3.626, 22.575], [2.116, 10.622, 23.971], [6.216, 8.872, 24.385], [0.645, 10.624, 22.587], [8.342, 3.615, 20.119], [5.776, 5.391, 19.024], [6.211, 5.375, 24.382], [9.82, 1.979, 20.753], [8.652, 5.383, 24.324], [0.352, 5.301, 18.778], [3.045, 10.329, 16.782], [7.287, 9.199, 19.979], [4.337, 10.435, 18.523], [2.115, 7.118, 23.964], [0.336, 8.737, 18.596], [2.057, 9.109, 20.053], [4.775, 1.876, 22.863], [9.742, 8.784, 20.693], [6.213, 1.881, 24.386], [7.464, 1.707, 19.767], [6.922, 7.095, 18.7], [4.783, 8.87, 22.86], [0.643, 1.993, 19.02], [5.891, 10.625, 22.577], [8.397, 10.19, 14.574], [2.116, 3.622, 23.962], [5.898, 7.121, 22.562], [9.742, 5.314, 20.646], [3.09, 6.716, 16.802], [5.961, 3.411, 15.957], [5.626, 5.29, 14.314], [10.368, 8.86, 14.758], [7.781, 5.489, 15.812], [1.002, 2.943, 12.089], [2.928, 3.332, 11.083], [0.241, 6.552, 14.205], [9.991, 8.893, 16.852], [4.392, 7.246, 18.752], [1.449, 4.166, 14.059], [5.23, 8.97, 11.128], [9.13, 2.325, 15.046], [4.609, 8.917, 20.735], [4.66, 2.642, 14.09], [9.761, 4.534, 15.365], [5.979, 9.688, 14.994], [7.108, 3.973, 18.517], [5.298, 2.403, 11.932], [1.858, 1.169, 17.644], [0.951, 5.417, 16.884], [5.971, 1.976, 17.841]]}, "run_times": ["melt and quench of 2 cells with the learned potential PET-MAD, 64 runs (166 atoms): 2,621 to 6,286 s each on 4 vCPUs (AMD EPYC, Intel Xeon).", "r²SCAN relaxation, 128 runs (166 atoms): 142 to 2,035 s each on 16 vCPUs (AMD EPYC, Intel Xeon).", "HSE06 single point, 4 runs (166 atoms): 445 to 639 s each on 16 vCPUs (AMD EPYC)."]}